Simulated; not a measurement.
{"formula": "Zr3AgN", "space_group": "Pm-3m", "property": "electric field gradients and quadrupole couplings", "method": {"name": "r²SCAN", "program": "dft", "known_error": "In our tests on 74 crystals, 83 quadrupole couplings of various elements lay typically 10% from the measured ones, and within 25% four times in five, though small ones can be far off."}, "notes": ["The gradients are for atoms at rest. Vzz is the tensor's principal value of largest size. A coupling is the size of eQVzz/h, for the isotope's tabulated quadrupole moment Q (Stone, IAEA, INDC(NDS)-0833, 2021)."], "caution": "The crystal's structure or ground state is in some doubt; see the notes after the results.", "values": {"sites": {"Zr": {"Vzz_1e21_V_per_m2": -14.4, "asymmetry": 0.0, "Vzz_axis": "along ⟨100⟩ (towards a neighbouring N)", "isotope": "91Zr", "quadrupole_coupling_size_MHz": 61.4, "highest_NQR_line_MHz": 18.4}, "Ag": {"Vzz_1e21_V_per_m2": 0.0}, "N": {"Vzz_1e21_V_per_m2": 0.0}}}, "structure": {"cell": {"a": 4.466}, "sites": [["Zr", "3c", 0, 0.5, 0.5], ["Ag", "1a", 0, 0, 0], ["N", "1b", 0.5, 0.5, 0.5]], "relaxed_in": "r²SCAN", "starting_structure": "a calculated one from the Alexandria database"}, "ground_state": {"method": "r²SCAN", "program": "dft", "energy_above_hull_meV_per_atom": 55, "magnetic_order": "none"}, "notes_on_the_results": {"notes": ["Among the atoms of Zr, Vzz lies along 3 different directions.", "The remaining notes are on the crystal's structure and ground state.", "The crystal lies 55 meV per atom above another structure of this formula, one from Alexandria in space group Cmcm."]}, "run_times": {"this_property": ["r²SCAN single point with electric field gradients, 2 runs (5 atoms): 7 s (2,000 k-points) and 15 s (4,394 k-points) on 4 vCPUs (Intel Xeon)."]}}